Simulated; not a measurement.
{"formula": "AgBS2", "space_group": "P2_1", "property": "lattice thermal conductivity", "of": {"temperature_K": 600}, "method": {"name": "the phonons' Boltzmann equation with three-phonon, four-phonon and isotope scattering, and wave-like tunnelling between branches, on forces from r²SCAN", "program": "The DFT code, phono3py 4.13 and FourPhonon 1.3, with our own scripts for the force constants", "known_error": "In our tests near 300 K, some in PBEsol, crystals that were too anharmonic for this method or had imaginary modes came out at 0.3 to 4 times the measured value."}, "notes": ["The crystal is taken as perfectly ordered, and any mixing of its elements on one kind of site, as in a solid solution, would usually lower the conductivity, and greatly if their masses differ widely.", "An element's sites are numbered in the order in which the structure lists them.", "Wavevectors q are in the reciprocal axes of the conventional cell.", "The remaining notes are on the crystal's structure and ground state.", "r²SCAN puts Cu's and Ag's filled d levels too high, so such a compound's gap is typically 0.6 to 1.1 eV too narrow, and can close."], "caution": "Some of these results are doubtful; see the notes after them.", "structure": {"cell": {"a": 4.269, "b": 4.854, "c": 7.511, "beta": 100.23}, "sites": [["Ag", "2a", 0.1778, 0, 0.1153], ["B", "2a", 0.102, 0.1016, 0.6133], ["S", "2a", 0.1599, 0.2962, 0.407], ["S", "2a", 0.2931, 0.2141, 0.8305]], "relaxed_in": "r²SCAN", "starting_structure": "a calculated one from the Alexandria database"}, "values": {"conductivity_W_per_m_K": null}, "ground_state": {"method": "r²SCAN", "program": "dft", "energy_above_hull_meV_per_atom": 72, "magnetic_order": "none"}, "notes_on_the_results": {"notes": ["The conductivity isn't settled, since at 600 K the calculated widths of its phonons are on average 30.9% of their frequencies, counting none as over 100%, and we trust this perturbation theory only up to 8%. Without four-phonon scattering, whose calculated rates are unsure once they are so high, the mean width would be 12.6%. The fitted force constants give no imaginary phonon.", "The solution itself came to 0.48 W/(m K), as a mean over directions. That and the figures below may be far off, and count as no values. In our tests, crystals that were too anharmonic mostly came out at 0.4 to 0.9 times their measured conductivities, but CuI at 4 times. The force constants were fitted to the forces in 178 randomly displaced supercells, with Born charges found by perturbation theory with r²SCAN.", "By direction, the solution came to 0.26 W/(m K) along a, 0.64 along b and 0.51 along c, and its principal values are 0.26, 0.53 and 0.64. The lowest lies 5° from a.", "The heat capacity is 2.02 MJ/(m³ K). In displacements as large as classical thermal motion's, the cubic forces are 26% of the harmonic ones. The strongest bonds set that figure, which says little of a loosely held atom. Over all the modes, most of which carry little heat, the phonons' widths are on average 30.9% of their frequencies, and would be 12.6% without four-phonon scattering. Four-phonon collisions make 42% of the scattering of those that carry the heat.", "Half of the heat is carried by phonons below 200 cm⁻¹, and nine tenths below 723, in a spectrum that reaches 919 and whose widest gap runs from 473 to 699. Half is carried by free paths of over 0.49 nm, in modes that hold 5.3% of the heat capacity. Half is carried by phonons that are faster than 1.7 km/s, and half by those that live longer than 0.29 ps. These medians follow whichever modes still carry the heat, so more scattering can raise them. Those figures are of the mean over directions. In the worst one, half of the heat is carried by modes that hold 0.17% of the heat capacity, and the carriers' velocities have a median component that way of 1.1 km/s, and their lifetimes a median of 2.1 ps. In the best, those are 5.5%, 1.6 km/s and 0.26 ps.", "By frequency, in steps of 100 cm⁻¹ from zero, the shares of the heat are 40, 10, 3, 7, 29, 0, 0 and 8%, with 3% above 800. By branch, counted from the lowest at each wavevector, the first 6 carry 19, 11, 1, 2, 1 and 3%, and the other 18 together 63%.", "These are the 8 modes with the largest shares of the heat on this mesh of 1,365 wavevectors, each with its number of equivalent wavevectors, its frequency, speed and lifetime, and their joint share: branch 1 at q = (1/15, 0, 0), ×2, 9 cm⁻¹, 2.4 km/s, 7.4 ps, 1.9%; branch 1 at q = (0, 1/13, 1/7), ×4, 14 cm⁻¹, 1.8 km/s, 6.5 ps, 1.8%; branch 1 at q = (1/15, 0, −1/7), ×2, 15 cm⁻¹, 1.9 km/s, 9.5 ps, 1.8%; branch 2 at q = (1/15, 1/13, 0), ×4, 16 cm⁻¹, 2.1 km/s, 4.5 ps, 1.6%; branch 1 at q = (1/15, 1/13, −1/7), ×4, 16 cm⁻¹, 1.9 km/s, 4.7 ps, 1.4%; branch 1 at q = (0, 0, 1/7), ×2, 10 cm⁻¹, 1.9 km/s, 6.7 ps, 1.4%; branch 2 at q = (1/15, 0, 0), ×2, 12 cm⁻¹, 2.0 km/s, 7.2 ps, 1.4%; branch 2 at q = (0, 1/13, 0), ×2, 12 cm⁻¹, 2.2 km/s, 5.9 ps, 1.3%. The modes nearest Γ also stand for the longer waves that the mesh misses, so their shares, and those of the lowest frequencies, depend on the mesh. The four-phonon rates are sampled at random, so the lifetime and share of a mode that is scattered mostly that way can be far off.", "It would be 41% higher without four-phonon scattering, 2% higher with one isotope of each element, and the same by relaxation times. Tunnelling between modes gives 70% of it, or 0.33 W/(m K), which is left out of the shares of the heat above. Our own correction for the longest sound waves, which phono3py's mesh samples poorly, gives 2% of the conductivity. In grains of 100 nm, whose walls scatter every phonon, it is 0.47 W/(m K), or 98% as much. That includes 0.33 W/(m K) of tunnelling, which was calculated again with the walls' scattering added to the modes' widths. Of the heat in those grains, tunnelling aside, half is carried below 240 cm⁻¹ and nine tenths below 725, and the lowest three branches carry 29%. With tunnelling, the conductivity within such a grain is 0.25 W/(m K) along a, 0.64 along b and 0.51 along c. Tunnelling isn't calculated again for the mean values without four-phonon scattering and with one isotope of each element, but is held at 0.33 W/(m K).", "By the fitted force constants, the lowest optical mode at Γ is 35 cm⁻¹, with 91% of its kinetic energy on Ag; and the lowest mode of the waves that double the cell, at q = (1/2, 1/2, 0), is 25 cm⁻¹, with 71% of its kinetic energy on Ag and 27% on S (14% on S2 and 13% on S1). Under 40 cm⁻¹ the fit can be off by tens of cm⁻¹, and can hide a weak instability. A mode can be low because its atoms are heavy, so these shares needn't show which atom is held most loosely.", "At 600 K its phonons are strongly damped. Heat then also shifts their frequencies, which is left out, and can change the value by a third or more. The widths and the four-phonon share may be too high, and the conductivity too low, since the crystal has stiff bonds, with phonons up to 919 cm⁻¹, and where such bonds swing, as in a molecular ion, this method can overstate four-phonon scattering.", "A separate calculation of its harmonic spectrum, by frozen waves, found no imaginary mode at its own wavevectors.", "The remaining notes are on the crystal's structure and ground state.", "The crystal lies 72 meV per atom above another structure of this formula, one built by analogy with a form of NaBS₂, in space group R3c."]}, "run_times": {"this_property": ["Drawing of randomly displaced supercells: 2 s on 4 vCPUs (AMD EPYC).", "r²SCAN single point, 144 runs: from 12 s (24 atoms, 12 k-points) to 51 s (40 atoms, 2×2×2 k-mesh) on 4 vCPUs (Intel Xeon), summing to 58 min.", "r²SCAN single point, 38 runs: from 5 s to 18 s (both of those: 40 atoms, 12 k-points) on 16 vCPUs, summing to 6.9 min.", "r²SCAN DFPT permittivity and Born charges with their ground state (8 atoms, 108 k-points, further k-points of its own for the field's response): 12 s on 16 vCPUs (AMD EPYC).", "phono3py and FourPhonon, phonon Boltzmann transport with three-phonon scattering and randomly sampled four-phonon processes, after a fit of force constants to given forces (8 atoms, 1,365 three-phonon q-points): 7.1 min on 16 vCPUs (AMD EPYC).", "Together these used 7.7 vCPU-hours."]}}